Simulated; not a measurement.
{"formula": "La2FeCuC", "space_group": "P4/mmm", "property": "altermagnetism and spin splitting", "method": {"name": "r²SCAN", "program": "dft", "known_error": "Its classing of a given order agreed with a second analysis for all 137 antiferromagnets in our tests, so it is as sure as the calculated order and structure."}, "notes": ["In the calculated order, spins are opposed in all of the Fe–Fe pairs at 3.74 Å and in none at 5.31 Å. The real crystal's pattern can be another.", "The remaining notes are on the crystal's structure and ground state.", "r²SCAN puts the magnetic metals Cr, Fe and Co too low in energy beside many of their compounds, so one that has been made can seem unstable, most of all where that element is among its competing phases.", "r²SCAN can give a metal moments that are too large, or that the real one lacks, and can choose the wrong order."], "structure": {"cell": {"a": 5.313, "c": 3.735}, "sites": [["La", "2e", 0, 0.5, 0.5], ["Fe", "1a", 0, 0, 0], ["Cu", "1c", 0.5, 0.5, 0], ["C", "1b", 0, 0, 0.5]], "relaxed_in": "r²SCAN", "starting_structure": "a calculated one from the Alexandria database"}, "values": {"is_altermagnet": false, "largest_spin_moment_within_a_sphere_μB": 2.01}, "ground_state": {"method": "r²SCAN", "program": "dft", "energy_above_hull_meV_per_atom": 69, "magnetic_order": "antiferromagnetic"}, "notes_on_the_results": {"notes": ["It isn't an altermagnet, since a translation takes one spin's atoms to the other's, which makes the two spins' bands the same at every k-point. None of the orders that were searched is one."]}}